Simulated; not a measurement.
{"property": "XPS core-level shifts at a defect", "host": "monoclinic ZrO₂", "formula": "ZrO2", "space_group": "P2_1/c", "defect": "F on a site of O next to Y on a site of Zr", "symbol": "F_O–Y_Zr(0)", "charge": 0, "series": ["Core-level shifts of F in monoclinic ZrO₂", "Core-level shifts of Y in monoclinic ZrO₂", "Core-level shifts of the host's atoms around a guest on a site of O next to Y on a site of Zr in monoclinic ZrO₂"], "method": "Every value is calculated by DFT, and not measured, in the plane-wave PAW program VASP 6.6.1. The cell has 144 sites, on a lattice from r²SCAN in our DFT code, with one mean-value k-point, a cutoff of 410 eV and the PAW files F, O, Y_sv and Zr_sv. The start is the lowest state of this charge in an earlier search of many sites, shapes and spins, in r²SCAN and HSE06. Its relaxation is in the meta-GGA r²SCAN, as a closed shell. That state's bonds, charges and core levels are used to choose at most three atoms, within 5.5 Å of the defect. On that structure, r²SCAN, the screened hybrid HSE06 and the GGA PBEsol give each one's binding energy as the difference of two total energies (ΔSCF), without and with a whole core hole. Its electron leaves the cell, the valence electrons relax, and the atoms and the other core electrons are held. The hole has no spin, and there is no spin–orbit coupling. Such an energy holds a constant of the PAW file, so only its shift is given, from a reference in the same supercell. Our own code aligns each cell with the perfect one by its far atoms' core levels, and takes out the potential of a charged defect's images, as Kumagai and Oba's point charges (Phys. Rev. B 89, 195205) in the crystal's calculated static permittivity. Bader charges are from critic2, with the smooth valence density summed in the whole density's basins, so they can differ from all-electron ones. The warm-ups start from neutral atoms' density, which in a charged cell draws a harmless warning from VASP's mixer (BRMIX).", "definitions": "A positive shift is to a higher binding energy. It's that between two peaks of one sample, with one Fermi level, in the limit of few defects. A defect that moves the Fermi level also moves all the peaks together, which isn't counted. A charged defect's own potential is counted, with no screening by free carriers or by a nearby defect of the other sign. The initial-state part is from the Kohn–Sham core level in the ground state, and the screening part is the rest, which is negative where the electrons screen the hole better than at the reference. The final state is the one that an SCF with a closed shell reached, and there are no satellites, widths or intensities. Few atoms lie beside a dilute defect, so a shift doesn't show that its peak could be seen. A small v is a vacancy.", "lab_check": "This method missed its lab check, whose mark was a mean miss of 25%. On 36 shifts of a host's atom with one or two known bonds changed, r²SCAN's mean miss was 0.63 eV, or 56% of the measured shifts' mean size (59% in HSE06 and 52% in PBEsol). Of the 34 that were measured at 0.3 eV or more, it gave 33 the right sign and 1 almost no shift, but it gave the smaller shift of Si–H in silicon the wrong sign. All are lines of O, C, Si, Ge or As, so no metal's line was checked, and none was measured at a lone defect in a bulk crystal. They are of the same bond at a surface, at an interface or in a film, where its strain, screening and charge differ. Our shift was too large in 13 of the 14 where our defect was charged (mostly O–H), and too small in 15 of the 22 where it was neutral. On 6 shifts between two forms of a guest, mostly in heavily doped or implanted samples, r²SCAN's mean miss was 2.55 eV (89%), with every sign right. Most of that miss is from two shifts in SiO₂ between forms of opposite charge, which it made about 2.5 times too large.", "known_error": "In our tests in r²SCAN, a cell about twice as large moved 35 shifts at 16 charged defects by a mean 0.02 eV (1.5% of their mean size) and at most 0.08, and 12 shifts at 6 neutral ones by a mean 0.04 eV (6%) and at most 0.15, at a deep defect in silicon. A cutoff of 600 eV with harder PAW files for the light elements moved 20 shifts by a mean 0.01 eV (0.7%). Like atoms' core levels in the perfect cells differ by up to 0.04 eV, and mostly by under 0.01, so a shift of under 0.1 eV means little. Searching 61 defects again, with three times the random moves, found a lower state at 7 of their 183 stable charges (4%).", "lines": [{"line": "F 1s", "atom": "F1", "which": "the defect's own F", "neighbours_in_r²SCAN": "2 Zr at 2.13 to 2.27 Å, 1 Y at 2.24 Å and 4 O at 2.51 to 2.76 Å", "Bader_charge_in_r²SCAN_e": -0.81, "against": "the line of F_O(+1) in the same crystal", "shift_eV": {"r²SCAN": -0.24, "HSE06": -0.26, "PBEsol": -0.22}, "agreement_between_methods": "The three methods agree on the sign. They span 0.04 eV, or 17% of their mean size.", "parts_in_r²SCAN_eV": {"initial_state": -0.32, "screening": 0.08}, "alignment_and_images_included_in_r²SCAN_eV": -0.21, "reference_sites_in_r²SCAN": [{"neighbours": "3 Zr at 2.17 to 2.30 Å and 6 O at 2.50 to 2.80 Å", "Bader_charge_e": -0.8}]}, {"line": "Y 3d", "atom": "Y2", "which": "the defect's own Y", "neighbours_in_r²SCAN": "6 O at 2.16 to 2.34 Å and 1 F at 2.24 Å", "Bader_charge_in_r²SCAN_e": 2.25, "against": "the line of Y_Zr(-1) in the same crystal", "shift_eV": {"r²SCAN": 0.49, "HSE06": 0.51, "PBEsol": 0.47}, "agreement_between_methods": "The three methods agree on the sign. They span 0.04 eV, or 8% of their mean size.", "parts_in_r²SCAN_eV": {"initial_state": 0.44, "screening": 0.05}, "alignment_and_images_included_in_r²SCAN_eV": 0.16, "reference_sites_in_r²SCAN": [{"neighbours": "7 O at 2.17 to 2.36 Å", "Bader_charge_e": 2.23}]}, {"line": "O 1s", "atom": "O4", "which": "the O whose bonds the defect changes most, or one of several such, which is on or near a site of its own, 2.2 Å from the nearest part of the defect", "neighbours_in_r²SCAN": "2 Zr at 2.00 to 2.11 Å and 1 Y at 2.16 Å", "Bader_charge_in_r²SCAN_e": -1.32, "against": "the line of O on the same kind of site in the perfect crystal", "shift_eV": {"r²SCAN": -0.19, "HSE06": -0.2, "PBEsol": -0.18}, "shift_from_the_mean_line_of_all_its_sites_eV": {"r²SCAN": -0.41, "HSE06": -0.45, "PBEsol": -0.41}, "agreement_between_methods": "The three methods agree on the sign. They span 0.02 eV, or 11% of their mean size.", "parts_in_r²SCAN_eV": {"initial_state": -0.27, "screening": 0.08}, "alignment_and_images_included_in_r²SCAN_eV": -0.05, "reference_sites_in_r²SCAN": [{"share": 0.5, "neighbours": "4 Zr at 2.15 to 2.27 Å", "Bader_charge_e": -1.36, "shift_from_the_mean_eV": 0.22}, {"is_this_atom's": true, "share": 0.5, "neighbours": "3 Zr at 2.05 to 2.16 Å", "Bader_charge_e": -1.3, "shift_from_the_mean_eV": -0.22}]}], "structure_in_r²SCAN": {"shape": "One F lies on a 3-fold site of O, with 2 Zr at 2.13 to 2.27 Å, 1 Y at 2.24 Å and 4 O at 2.51 to 2.76 Å. One Y lies on a 7-fold site of Zr, with 6 O at 2.16 to 2.34 Å and 1 F at 2.24 Å. Those two atoms are 2.24 Å apart. The site of O that holds F is of kind 2 of 2, which has 3 Zr at 2.05 to 2.16 Å in the perfect crystal.", "largest_force_eV_per_Å": 0.03, "triplet_above_the_closed_shell_at_this_structure_and_k_point_eV": 4.28, "nearest_and_most_shifted_atoms": {"columns": "atom, x, y and z (Å from the defect's middle), Bader charge (e), and initial-state shift (eV; F 1s, O 1s, Y 3d and Zr 3d) from its own site in the perfect crystal, or for one of the defect's own atoms from its reference", "rows": ["F1 -0.657 -0.825 0.374 -0.81 -0.32", "Y2 0.657 0.825 -0.373 +2.25 +0.44", "Zr3 -2.437 -1.957 0.064 +2.66 +0.21", "O4 -1.226 1.844 -0.673 -1.32 -0.27", "O5 1.351 2.306 1.127 -1.37 -0.19", "O6 1.777 2.352 -1.605 -1.36 -0.06", "Zr7 0.206 -1.499 2.359 +2.66 +0.18", "O8 -0.213 -0.003 -2.297 -1.31 -0.23", "O9 2.254 -0.436 -1.395 -1.37 -0.25", "O10 1.704 -0.368 1.343 -1.37 -0.08", "O11 -1.549 -2.559 1.952 -1.31 +0.03", "O12 -1.005 0.038 2.969 -1.31 +0.06", "O13 -1.120 -3.345 -0.653 -1.30 +0.09", "O14 -2.987 -0.428 -1.325 -1.36 +0.07", "O15 -3.394 -0.345 1.297 -1.36 +0.06", "O16 1.244 -3.000 1.067 -1.36 +0.05", "O17 -3.914 -3.031 1.060 -1.35 +0.21", "O18 0.843 -2.947 3.705 -1.35 +0.19"]}, "references": {"F_O(+1)": "One F lies on a 3-fold site of O, with 3 Zr at 2.17 to 2.30 Å and 6 O at 2.50 to 2.80 Å. The site of O that holds F is of kind 2 of 2, which has 3 Zr at 2.05 to 2.16 Å in the perfect crystal.", "Y_Zr(-1)": "One Y lies on a 7-fold site of Zr, with 7 O at 2.17 to 2.36 Å."}, "primitive_cell_Å": ["5.1534 0.0000 -0.0098", "0.0000 5.2249 0.0000", "-0.8617 0.0000 5.2606"], "supercell_matrix": [[-1, -2, -1], [1, -2, 1], [-2, 1, 1]], "nearest_image_Å": 12.5}, "run_times": ["r²SCAN relaxation in VASP, with core levels and a triplet's single point, 3 runs (144 atoms): 848 to 1,196 s each on 16 vCPUs (AMD EPYC, Intel Xeon).", "r²SCAN relaxation of the perfect cell in VASP, with core levels and Bader charges (144 atoms): 405 s on 16 vCPUs (AMD EPYC).", "r²SCAN single point in VASP, and its Bader charges in critic2, 4 runs (144 atoms): 171 to 312 s each on 16 vCPUs (AMD EPYC).", "r²SCAN single points without a core hole and with each, in VASP, from a semilocal warm-up, 4 runs (144 atoms): 260 to 806 s each on 16 vCPUs (AMD EPYC).", "HSE06 single point without a core hole, in VASP, from a semilocal warm-up, 4 runs (144 atoms): 1,072 to 1,397 s each on 16 vCPUs (AMD EPYC, Intel Xeon).", "HSE06 single point with a core hole, in VASP, from a semilocal warm-up, 7 runs (144 atoms): 846 to 1,342 s each on 16 vCPUs (AMD EPYC).", "PBEsol single points without a core hole and with each, in VASP, from a semilocal warm-up, 4 runs (144 atoms): 249 to 879 s each on 16 vCPUs (AMD EPYC).", "PBEsol single point without a core hole, in VASP, from a semilocal warm-up (144 atoms): 140 s on 16 vCPUs (AMD EPYC)."]}